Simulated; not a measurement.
{"formula": "HfAl3", "space_group": "I4/mmm", "property": "surface energy and work function", "of": {"face": "(0 0 1)", "terminations": ["HfAl, with 2 Al at 2.21 Å beneath it as cut", "2 Al, with HfAl at 2.21 Å beneath it as cut"]}, "method": {"name": "r²SCAN on a slab", "program": "dft", "known_error": "In our r²SCAN tests, work functions were 0.2 eV too low on average and up to 0.7 (37 faces of 16 crystals), and five elements' mean surface energies within 21% of measurement; compounds' are untested."}, "notes": ["The surface stress is rough: in our test on one face of a metal, it went from 0.8 to 1.9 N/m with the mesh and the thickness.", "The cut breaks 26.0 Al–Al (2.96 Å) and 26.0 Hf–Al (2.96 Å) bonds per nm², for the two new faces together.", "The slab's two sides differ, so its energy and stress are their means, and any pair of numbers is in the order of the terminations.", "The slab is bare and stoichiometric. A learned potential (PET-OMat) chose its cut and starting positions, from which r²SCAN relaxed it, with its middle held. A reconstruction may have been missed, and no other thickness was tried.", "The values leave out spin–orbit coupling."], "caution": "The crystal's structure or ground state is in some doubt; see the notes after the results.", "structure": {"cell": {"a": 3.921, "c": 8.858}, "sites": [["Hf", "2a", 0, 0, 0], ["Al", "2b", 0, 0, 0.5], ["Al", "4d", 0, 0.5, 0.25]], "relaxed_in": "r²SCAN", "starting_structure": "a calculated one from the Materials Project", "slab": {"atoms": 16, "thickness_A": 17.7, "surface_cell": {"a": 3.92, "b": 3.92, "gamma": 90.0}}}, "values": {"mean_surface_energy_J_per_m2": 1.94, "work_function_eV": [4.01, 4.29], "mean_tensile_surface_stress_averaged_over_directions_N_per_m": 0.7, "outer_atoms_move_out_from_slab_middle_A": [{"Hf": 0.04, "Al": -0.11}, {"Al": -0.14}]}, "ground_state": {"method": "r²SCAN", "program": "dft", "energy_above_hull_meV_per_atom": 14, "magnetic_order": "none"}, "notes_on_the_results": {"notes": ["The remaining notes are on the crystal's structure and ground state.", "The crystal lies 14 meV per atom above another structure of this formula, one from the Materials Project in space group I4/mmm too but with its atoms arranged differently."]}, "run_times": {"this_property": ["The learned potential PET-OMat, first guess at the structure, which DFT may not use (4 atoms): 9 s on 4 vCPUs (Intel Xeon).", "The learned potential PET-OMat, screening and relaxations of candidate slabs, 3 runs (at most 112 atoms): from 25 s (1 face) to 1.8 min (13 faces) on 16 vCPUs, summing to 2.7 min.", "r²SCAN relaxation in a fixed cell, 4 runs (cell with vacuum): from 12 s (16 atoms, 100 k-points, 4 steps) to 44 s (32 atoms, 35 k-points, 4 steps) on 16 vCPUs (AMD EPYC), summing to 1.8 min.", "r²SCAN single point, 4 runs: from 17 s (8 atoms, 1,672 k-points) to 51 s (32 atoms, 88 k-points, cell with vacuum) on 16 vCPUs (AMD EPYC), summing to 2.0 min.", "r²SCAN single point, 4 runs: from 20 s (4 atoms, 2,940 k-points) to 39 s (4 atoms, 3,080 k-points) on 4 vCPUs (AMD EPYC), summing to 1.9 min.", "Together these used 1.9 vCPU-hours.", "These runs were for 4 cuts of its faces together."]}}